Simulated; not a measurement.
{"material": "amorphous SiO₂/largely crystalline HfO₂ with an oxide layer of 75% Ba and 25% Nb", "family": "dipole layers between amorphous silica and largely crystalline hafnia", "design": {"dopant": "Nb", "codopant": "Ba", "share": 75}, "added_cations_1e14_per_cm2": {"Ba": 5.44, "Nb": 1.81}, "method": "Learned potentials made this structure. NEP89 quenched the two films, and PET-MAD relaxed them, and then, with every mass set to 25 u, melted the middle of the stack at 5000 K, held it at 3200 K for 4.5 ps, cooled it to 1400 K in 9 ps and then to 100 K, and relaxed it. r²SCAN at 500 eV (PAW, Γ point, dipole correction) then relaxed it for up to 12 steps, towards 0.12 eV/Å. Atoms tagged 0 stayed where the potentials put them, and those tagged 2 moved as one body. The undoped stacks' and crystalline oxides' values were calculated beforehand in the DFT code, with the same PAW files. A threshold shift is the vacuum step of a blank, which is the same stack with a layer of HfO₂, less this stack's.", "check_against_measurements": "This method missed its check: for six elements, differences between mean shifts were 0.32 V off, where 0.25 was allowed and predicting no change gives 0.44. That supports a large change's direction, and not its size. The other quantities are unchecked. No measured shift was compared for Ba. No measured shift was compared for Nb.", "limits": "There is no silicon channel, gate metal or fixed charge, and the layer was put at the interface by hand. The potentials have no explicit long-range electrostatics. PET-MAD's energies favour large dipoles more than r²SCAN's do, so it probably exaggerates differences between layers. The slab's free faces can set its gap. The melt's height is fixed by an assumed volume for each oxide, which the added thickness mostly repeats.", "note": "This is one small glass. Its step scatters from glass to glass by 0.6 to 1.2 V, depending on the layer, so only the mean of many is a prediction. A state's shares are as the DFT code divides it among the atoms, and another division would give other shares.", "zero_of_the_shifts": "The blank only adds HfO₂ to HfO₂, which should shift nothing, yet its vacuum step lies 0.26 ± 0.05 V from that of the stack with no layer, for an unknown cause. So the zero of these shifts is unsure by about that much, and those from the blank were mostly more negative than the measured ones.", "threshold_shift_of_all_cells_V": {"mean": -1.18, "standard_error": 0.075, "cells": 127, "mean_from_the_stack_with_no_layer": -0.92}, "r2SCAN": {"vacuum_step_hafnia_less_silica_eV": -2.686, "slab_gap_eV": 1.919, "highest_filled_state_shares": {"O": 0.94, "Si": 0.04, "Hf": 0.0, "Ba": 0.02, "Nb": 0.0}, "lowest_empty_state_shares": {"O": 0.38, "Si": 0.01, "Hf": 0.26, "Ba": 0.0, "Nb": 0.34}, "threshold_shift_V": 1.317, "largest_force_left_eV_per_angstrom": 0.092, "dopants": {"Ba": {"effective_coordination_number": 5.32, "oxygen_bond_angstrom": 2.715, "share_of_its_oxygens_on_Si": 0.66, "share_of_its_oxygens_on_Hf": 0.48}, "Nb": {"effective_coordination_number": 4.57, "oxygen_bond_angstrom": 1.936, "share_of_its_oxygens_on_Si": 0.4, "share_of_its_oxygens_on_Hf": 0.6}}, "Si_O_Si_bridges": 39, "oxygens_on_one_Si": 18, "O_O_bonds": 0}, "structure_from_the_learned_potentials": {"cell_angstrom": [10.5, 10.5, 30.0], "elements": "O O Si O O O O Si Si O O Si O O O Si O O Si Si Si O O Si O O O Si O O Si Si O O O O O Si Si O O O Si Si O O Si O O Si O O O O O O O O O Si O Si Si O O O O Si Si O O Si Hf O O O Hf Hf O O O Hf O Hf O Hf Hf O O Hf Hf O O O O Hf O O O O Hf Hf O Hf Hf O O O O O O O O O Hf Hf Hf Hf O O O O O Hf O O Hf O O O O Hf O O O Hf Hf O O O Hf O O O Ba O O Ba O O O Nb O Ba O O Nb O Ba Ba Ba O O", "tags": "1000101110101100011011011111001100111011010100010001010111100101000010001122121211112122222221222112121221121122111212221221111111121222112212211111111111111111111", "positions_angstrom": [[1.881, 1.096, 13.791], [0.514, 7.755, 8.199], [7.578, 5.099, 6.237], [5.448, 2.96, 7.592], [7.548, 0.658, 13.73], [6.96, 9.418, 6.02], [1.365, 9.218, 13.068], [9.21, 1.05, 17.87], [3.462, 0.085, 9.766], [1.35, 4.02, 5.653], [6.232, 7.32, 16.246], [0.034, 3.964, 6.637], [2.85, 0.769, 11.213], [7.041, 6.688, 13.832], [3.249, 5.728, 5.883], [6.077, 6.374, 8.491], [7.47, 6.648, 5.664], [9.699, 6.461, 9.777], [1.17, 10.24, 14.322], [3.808, 7.034, 6.647], [7.271, 1.418, 12.223], [8.285, 2.633, 12.158], [5.039, 7.69, 5.819], [8.537, 0.143, 14.89], [0.965, 4.232, 11.618], [10.026, 0.113, 14.316], [7.716, 0.43, 10.919], [4.954, 4.911, 10.949], [6.71, 7.757, 7.924], [0.316, 5.029, 7.829], [7.992, 0.046, 9.364], [6.726, 6.08, 15.23], [4.504, 6.445, 8.021], [2.979, 3.756, 7.724], [8.601, 0.975, 16.364], [4.619, 9.621, 10.209], [7.82, 7.474, 11.25], [4.164, 3.02, 8.548], [9.03, 7.902, 10.349], [8.244, 8.287, 17.822], [4.05, 3.232, 5.4], [1.875, 5.898, 9.674], [5.555, 2.891, 5.985], [0.492, 7.968, 12.52], [9.461, 0.794, 8.831], [3.743, 1.508, 8.957], [9.966, 0.881, 7.302], [8.516, 9.021, 9.263], [0.534, 10.145, 6.989], [2.902, 4.169, 6.133], [2.411, 9.718, 8.729], [5.832, 6.02, 10.077], [6.595, 4.036, 5.473], [5.687, 4.678, 12.343], [0.008, 2.388, 7.025], [4.349, 10.417, 14.062], [6.101, 9.603, 17.425], [3.482, 5.315, 11.635], [1.551, 6.845, 12.047], [0.559, 6.25, 8.84], [9.084, 4.483, 6.072], [7.137, 8.598, 16.658], [1.488, 8.949, 7.643], [4.588, 3.741, 9.921], [8.576, 0.774, 6.492], [6.12, 1.372, 5.81], [6.996, 5.216, 7.773], [7.029, 0.372, 6.746], [1.87, 5.483, 11.261], [2.605, 8.134, 6.757], [6.599, 0.377, 8.371], [6.583, 7.89, 6.3], [3.852, 0.243, 20.493], [3.63, 3.983, 18.378], [6.459, 5.535, 24.591], [1.54, 0.287, 22.785], [3.549, 3.809, 20.314], [2.651, 9.034, 23.067], [1.72, 2.508, 17.193], [9.317, 3.785, 22.587], [9.143, 5.275, 18.924], [1.919, 4.656, 17.285], [2.918, 0.614, 18.749], [9.918, 3.856, 20.509], [4.017, 2.037, 24.556], [4.182, 5.062, 13.904], [0.065, 0.283, 24.173], [4.07, 0.287, 22.591], [9.266, 2.036, 24.547], [2.654, 2.036, 23.076], [7.901, 5.534, 23.064], [9.264, 5.539, 24.543], [6.461, 9.03, 24.592], [2.727, 1.99, 20.935], [1.208, 2.035, 24.6], [5.316, 0.281, 24.176], [4.068, 3.784, 22.592], [9.584, 2.583, 18.236], [5.679, 4.831, 15.265], [6.787, 3.782, 22.785], [4.97, 6.981, 20.602], [5.314, 7.282, 24.17], [4.122, 6.957, 13.995], [5.315, 3.783, 24.177], [7.903, 2.034, 23.069], [0.202, 5.85, 20.738], [8.07, 5.266, 21.043], [1.538, 3.785, 22.786], [6.983, 3.484, 18.073], [2.64, 9.142, 20.946], [9.315, 7.283, 22.58], [6.787, 0.283, 22.782], [2.876, 5.683, 20.966], [3.752, 7.426, 19.224], [6.667, 3.511, 20.009], [0.062, 3.784, 24.175], [9.005, 6.931, 20.335], [2.651, 5.536, 23.07], [1.207, 5.537, 24.594], [9.319, 0.288, 22.585], [1.309, 3.712, 19.514], [4.065, 7.282, 22.586], [6.46, 2.031, 24.596], [6.941, 9.241, 19.278], [8.161, 2.518, 20.858], [8.293, 0.361, 19.066], [9.844, 10.336, 20.461], [0.115, 0.288, 18.328], [5.154, 2.235, 20.162], [6.819, 7.282, 19.793], [0.071, 4.672, 16.542], [0.062, 7.284, 24.167], [8.26, 9.054, 20.923], [1.534, 7.285, 22.775], [4.018, 9.032, 24.542], [7.901, 9.033, 23.062], [8.779, 4.296, 17.309], [5.325, 5.0, 20.437], [6.785, 7.284, 22.774], [1.209, 9.031, 24.592], [1.798, 7.19, 19.965], [9.266, 9.035, 24.537], [4.016, 5.537, 24.547], [0.089, 8.458, 20.063], [10.24, 7.4, 16.032], [5.352, 9.414, 20.408], [0.134, 1.692, 20.5], [5.633, 8.374, 12.217], [10.246, 8.61, 11.197], [1.507, 9.485, 15.683], [5.652, 1.477, 12.18], [1.438, 1.792, 18.832], [1.55, 6.526, 18.122], [3.642, 8.18, 16.129], [8.08, 5.549, 15.97], [2.942, 4.976, 15.669], [3.825, 1.226, 12.962], [10.037, 7.3, 13.596], [8.522, 5.275, 12.365], [0.317, 1.75, 11.574], [4.744, 2.606, 16.474], [7.948, 9.192, 15.377], [3.917, 2.861, 13.878]]}, "structure_after_r2SCAN": {"cell_angstrom": [10.5, 10.5, 30.0], "elements": "O O Si O O O O Si Si O O Si O O O Si O O Si Si Si O O Si O O O Si O O Si Si O O O O O Si Si O O O Si Si O O Si O O Si O O O O O O O O O Si O Si Si O O O O Si Si O O Si Hf O O O Hf Hf O O O Hf O Hf O Hf Hf O O Hf Hf O O O O Hf O O O O Hf Hf O Hf Hf O O O O O O O O O Hf Hf Hf Hf O O O O O Hf O O Hf O O O O Hf O O O Hf Hf O O O Hf O O O Ba O O Ba O O O Nb O Ba O O Nb O Ba Ba Ba O O", "tags": "1000101110101100011011011111001100111011010100010001010111100101000010001122121211112122222221222112121221121122111212221221111111121222112212211111111111111111111", "positions_angstrom": [[1.923, 1.165, 13.648], [0.514, 7.755, 8.199], [7.578, 5.099, 6.237], [5.448, 2.96, 7.592], [7.528, 0.693, 13.607], [6.96, 9.418, 6.02], [1.455, 9.228, 12.969], [9.307, 1.13, 17.595], [3.486, 0.065, 9.724], [1.35, 4.02, 5.653], [6.349, 7.372, 16.046], [0.034, 3.964, 6.637], [2.887, 0.727, 11.174], [6.98, 6.724, 13.589], [3.249, 5.728, 5.883], [6.077, 6.374, 8.491], [7.47, 6.648, 5.664], [9.724, 6.454, 9.79], [1.194, 10.318, 14.146], [3.808, 7.034, 6.647], [7.278, 1.428, 12.089], [8.296, 2.636, 12.009], [5.039, 7.69, 5.819], [8.621, 0.192, 14.657], [1.056, 4.254, 11.547], [10.067, 0.209, 13.994], [7.732, 0.365, 10.875], [5.014, 4.91, 10.908], [6.71, 7.757, 7.924], [0.316, 5.029, 7.829], [7.999, 0.026, 9.312], [6.756, 6.129, 15.006], [4.504, 6.445, 8.021], [2.979, 3.756, 7.724], [8.71, 1.082, 16.089], [4.667, 9.608, 10.104], [7.867, 7.553, 11.174], [4.164, 3.02, 8.548], [9.078, 7.946, 10.269], [8.379, 8.274, 17.616], [4.05, 3.232, 5.4], [1.92, 5.915, 9.607], [5.555, 2.891, 5.985], [0.558, 8.015, 12.373], [9.461, 0.794, 8.831], [3.743, 1.508, 8.957], [9.966, 0.881, 7.302], [8.555, 9.019, 9.151], [0.534, 10.145, 6.989], [2.902, 4.169, 6.133], [2.411, 9.718, 8.729], [5.881, 6.032, 10.074], [6.595, 4.036, 5.473], [5.755, 4.62, 12.276], [0.008, 2.388, 7.025], [4.415, 10.585, 14.115], [6.287, 9.687, 17.119], [3.555, 5.376, 11.576], [1.63, 6.887, 11.955], [0.559, 6.25, 8.84], [9.084, 4.483, 6.072], [7.303, 8.613, 16.416], [1.488, 8.949, 7.643], [4.594, 3.749, 9.906], [8.576, 0.774, 6.492], [6.12, 1.372, 5.81], [6.996, 5.216, 7.773], [7.029, 0.372, 6.746], [1.94, 5.515, 11.187], [2.605, 8.134, 6.757], [6.599, 0.377, 8.371], [6.583, 7.89, 6.3], [3.933, 0.251, 20.074], [3.688, 3.888, 17.971], [6.533, 5.55, 24.17], [1.614, 0.302, 22.364], [3.636, 3.824, 19.897], [2.725, 9.049, 22.646], [1.736, 2.467, 16.83], [9.391, 3.8, 22.165], [9.208, 5.338, 18.456], [1.95, 4.612, 16.923], [3.052, 0.597, 18.317], [9.995, 3.846, 20.073], [4.091, 2.052, 24.134], [4.228, 5.174, 13.749], [0.139, 0.298, 23.751], [4.144, 0.302, 22.17], [9.34, 2.051, 24.125], [2.728, 2.051, 22.655], [7.975, 5.549, 22.642], [9.338, 5.554, 24.121], [6.535, 9.045, 24.17], [2.799, 1.986, 20.501], [1.282, 2.05, 24.178], [5.39, 0.296, 23.755], [4.142, 3.799, 22.171], [9.678, 2.655, 18.0], [5.707, 4.894, 15.143], [6.86, 3.797, 22.363], [5.024, 7.007, 20.183], [5.388, 7.297, 23.748], [4.182, 7.07, 13.882], [5.389, 3.798, 23.756], [7.977, 2.049, 22.648], [0.248, 5.838, 20.314], [8.134, 5.26, 20.604], [1.611, 3.8, 22.364], [7.093, 3.446, 17.717], [2.682, 9.191, 20.538], [9.389, 7.298, 22.159], [6.861, 0.298, 22.36], [2.949, 5.693, 20.553], [3.802, 7.48, 18.819], [6.744, 3.532, 19.637], [0.136, 3.799, 23.753], [9.059, 6.93, 19.829], [2.725, 5.551, 22.648], [1.281, 5.552, 24.172], [9.393, 0.303, 22.163], [1.409, 3.723, 19.145], [4.139, 7.297, 22.164], [6.534, 2.046, 24.174], [7.023, 9.299, 18.992], [8.212, 2.506, 20.484], [8.392, 0.403, 18.752], [9.965, 10.338, 20.086], [0.205, 0.334, 18.004], [5.238, 2.248, 19.793], [6.864, 7.316, 19.426], [0.131, 4.583, 16.141], [0.136, 7.299, 23.745], [8.37, 9.071, 20.542], [1.608, 7.3, 22.353], [4.091, 9.047, 24.12], [7.975, 9.048, 22.64], [8.841, 4.289, 16.891], [5.383, 5.025, 19.992], [6.859, 7.299, 22.353], [1.283, 9.046, 24.17], [1.845, 7.182, 19.568], [9.34, 9.05, 24.116], [4.09, 5.552, 24.126], [0.161, 8.439, 19.642], [10.398, 7.406, 15.787], [5.414, 9.407, 20.084], [0.236, 1.704, 20.161], [5.717, 8.499, 12.085], [10.326, 8.67, 11.057], [1.465, 9.615, 15.548], [5.662, 1.474, 12.036], [1.572, 1.796, 18.485], [1.589, 6.476, 17.767], [3.766, 8.479, 15.885], [8.176, 5.6, 15.618], [2.926, 4.991, 15.336], [3.858, 1.278, 12.869], [10.055, 7.347, 13.404], [8.546, 5.298, 12.202], [0.345, 1.787, 11.396], [4.92, 2.5, 16.129], [8.161, 9.208, 15.176], [3.954, 2.943, 13.677]]}, "run_times": ["melt and quench of 2 cells with the learned potential PET-MAD, 64 runs (163 atoms): 2,901 to 10,385 s each on 4 vCPUs (AMD EPYC, Intel Xeon).", "r²SCAN relaxation, 127 runs (163 atoms): 127 to 1,508 s each on 16 vCPUs (AMD EPYC, Intel Xeon).", "HSE06 single point, 4 runs (163 atoms): 476 to 915 s each on 16 vCPUs (AMD EPYC, Intel Xeon)."]}